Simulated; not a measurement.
{"formula": "KGdS2", "space_group": "R-3m", "property": "orbital make-up of the electronic states", "method": {"name": "r²SCAN+rVV10, with Löwdin's projections of the states", "program": "our DFT code", "known_error": "In our tests on 61 crystals, our DFT code and VASP agreed within 0.05 eV on a centre and 1 point on a share nine times in ten, but another choice of orbitals often changes a share by 10 to 60% of itself, and typically moves a centre by 0.1 eV, or by 0.3 for an early metal's d and 0.7 for a metal's p."}, "notes": ["Our DFT code projects the states on free atoms' orbitals, made orthogonal by Löwdin's method, and our own script averages over energy, so counts and shares are approximate.", "A shell's centre is the mean energy of the middle 80% of its filled states, over all its element's atoms, and its marks are the means around their 10% and 90% points. Its count includes its share of the bonds, so a formally empty shell has one too.", "r²SCAN puts Gd's filled 4f states about 3 eV too high, and its empty ones too low.", "Energies are from the valence-band top, and states are counted down to −12 eV, or −17 for K 3p, Gd 5d and S 3p. A shell may have gaps between its marks, so its centre is a mean and needn't be a level. Weight in a distant band can pull a mark far out, and the centre too.", "The shares of the highest filled and the lowest empty state are means over any states that are degenerate with them. Those within 0.3 eV can differ, since a flatter band nearby can outweigh that state.", "The rest of the states lies in shells that aren't named, such as most elements' outer s, or in no orbital, as between the atoms. Most metals' empty p shells aren't projected on, so their neighbours' counts and shares take in part of that weight.", "The d shell of Gd is wide enough to take in part of the neighbours' states, so its weight in the filled states can be too high.", "These states are calculated without spin–orbit coupling, which would split Gd 4f.", "The remaining notes are on the crystal's structure and ground state.", "The gap in r²SCAN+rVV10 is typically 20 to 30% too narrow, by our tests.", "r²SCAN+rVV10 can choose the wrong magnetic order, or give one to a crystal that really has none."], "structure": {"cell": {"a": 4.07, "c": 21.799}, "sites": [["K", "3a", 0, 0, 0], ["Gd", "3b", 0, 0, 0.5], ["S", "6c", 0, 0, 0.2353]], "relaxed_in": "r²SCAN+rVV10", "starting_structure": "a measured one from the Crystallography Open Database"}, "values": {"filled_shells": {"K 3p": {"electrons_per_atom": 6.0, "centre_eV": -12.66, "lower_mark_eV": -12.8, "upper_mark_eV": -12.3}, "Gd 5d": {"electrons_per_atom": 1.8, "centre_eV": null, "lower_mark_eV": null, "upper_mark_eV": -1.1}, "Gd 4f": {"electrons_per_atom": 7.1, "centre_eV": -3.74, "lower_mark_eV": -3.8, "upper_mark_eV": -3.7}, "S 3p": {"electrons_per_atom": 4.9, "centre_eV": -1.36, "lower_mark_eV": -2.4, "upper_mark_eV": -0.5}}, "shares_within_0.3_eV_of_the_valence_band_top_percent": {"S 3p": 92, "Gd 4f": 4, "Gd 5d": 2, "the rest": 2}, "shares_within_0.3_eV_of_the_conduction_band_bottom_percent": {"Gd 5d": 67, "Gd 4f": 10, "S 3p": 7, "the rest": 16}, "shares_of_the_highest_filled_state_percent": {"S 3p": 94, "Gd 4f": 5, "the rest": 1}, "shares_of_the_lowest_empty_state_percent": {"Gd 5d": 75, "S 3p": 7, "the rest": 18}}, "ground_state": {"method": "r²SCAN+rVV10", "program": "our DFT code", "energy_above_hull_meV_per_atom": 0, "magnetic_order": "antiferromagnetic"}, "notes_on_the_results": {"notes": ["Part of Gd 5d lies far down, among the s bands, which pull its lower mark down to −11.0 eV, and can pull its centre too, which comes out at −2.80 eV, so neither is given as a value.", "The highest energy at which K 3p holds most of the states is −12.50 eV, and the next band begins 0.75 eV above that.", "The remaining notes are on the crystal's structure and ground state.", "An estimate puts this formula's other structure higher. It rests on a stored DFT result in our DFT code's r²SCAN, shifted by a fit to the scale of our DFT code's r²SCAN+rVV10. Only the shift depends on a structure that a learned potential relaxed."]}, "run_times": {"this_property": ["Our DFT code, r²SCAN+rVV10 single point with density of states (8 atoms, 96 k-points, 1,008-point k-mesh for the density of states, spin-polarised): 30 s on 16 vCPUs (AMD EPYC)."]}}